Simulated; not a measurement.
{"formula": "CsRb2CdBr5", "space_group": "I4/mcm", "property": "Bader charges", "method": {"name": "r²SCAN+rVV10, with Bader's analysis of the density", "program": "our DFT code", "known_error": "In our tests on over 100 crystals, our DFT code's and VASP's mean charges of an element differed by 0.01 e in the median, and by about 0.3 e at most, in perchlorates, where our DFT code's match a calculation with all the electrons."}, "notes": ["Sites are numbered by element in the order of the structure's list, and are given only where an element's atoms differ by 0.05 e or more.", "A Bader charge is not an oxidation state: in a salt it's usually smaller, and in an alloy it also counts how the atoms share the space.", "Our own script averages the atoms' charges, and gives any maximum of the density on a bond between two like atoms of a non-metal or metalloid to those atoms.", "The remaining notes are on the crystal's structure and ground state.", "The gap of a halide in r²SCAN+rVV10 is typically 25 to 35% too narrow, by our tests."], "structure": {"cell": {"a": 9.138, "c": 15.569}, "sites": [["Cs", "4a", 0, 0, 0.25], ["Rb", "8h", 0.1538, 0.6538, 0], ["Cd", "4b", 0, 0.5, 0.25], ["Br", "4c", 0, 0, 0], ["Br", "16l", 0.1552, 0.6552, 0.355]], "relaxed_in": "r²SCAN+rVV10", "starting_structure": "a calculated one from the Alexandria database"}, "values": {"mean_charges_e": {"Cs": 0.86, "Rb": 0.84, "Cd": 1.0, "Br": -0.71}, "charges_of_unlike_sites_e": {"Br1": -0.83, "Br2": -0.68}, "mean_basin_volumes_Å3": {"Cs": 39.4, "Rb": 27.8, "Cd": 20.7, "Br": 41.9}}, "ground_state": {"method": "r²SCAN+rVV10", "program": "our DFT code", "energy_above_hull_meV_per_atom": 12, "magnetic_order": "none"}, "run_times": {"this_property": ["Our DFT code, r²SCAN+rVV10 single point with Bader charges (18 atoms, 75 k-points): 67 s on 4 vCPUs (Intel Xeon)."]}}